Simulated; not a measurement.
{"formula": "AgAlTe2", "space_group": "I-42d", "property": "relaxed structure and ground state", "method": {"name": "rVV10", "program": "VASP 6.6.1", "in_general": "The crystal is relaxed with density functional theory in VASP, a plane-wave PAW code, using rVV10, a nonlocal van der Waals functional, with spin. DFT starts from a learned potential's guess (PET-MAD or PET-OMat) where that lies near the starting structure, and from the starting structure too where the guess goes far. A few collinear magnetic orders are tried wherever a moment survives, and the relaxation keeps the starting symmetry unless such an order lowers it. All this is at 0 K, for perfectly ordered crystals, without zero-point energy, spin–orbit coupling or a Hubbard U. VASP gives the energies, forces and stresses, and our own optimiser moves the atoms and the cell, with the stress corrected for the finite cutoff.", "caveats": ["Spin–orbit coupling, which is left out, may narrow this gap. In our tests on 257 tellurides, pooled over methods from PBE and r²SCAN to hybrids and G₀W₀, it took 0.2 eV off the gap in the median, and up to 0.6."]}, "structure": {"cell": {"a": 6.445, "c": 12.248}, "sites": [["Ag", "4a", 0, 0, 0], ["Al", "4b", 0, 0, 0.5], ["Te", "8d", 0.2702, 0.25, 0.125]], "relaxed_in": "rVV10", "starting_structure": "a measured one from the Crystallography Open Database", "before_relaxation": {"space_group": "I-42d", "cell": {"a": 6.296, "c": 11.83}, "sites": [["Ag", "4a", 0, 0, 0], ["Al", "4b", 0, 0, 0.5], ["Te", "8d", 0.26, 0.25, 0.125]]}}, "values": {"volume_Å3_per_atom": 31.8, "density_g_per_cm3": 5.09, "formation_energy_eV_per_atom": -0.315, "band_gap_eV": 0.83, "least_direct_gap_eV": 0.83, "magnetic_order": "none"}, "measured": ["Measured at an unlisted temperature: a = 6.296 Å and c = 11.830 Å (Hahn et al., Zeitschrift für anorganische und allgemeine Chemie, 1953; COD 1509169). The relaxed volume is 8.5% larger. In the measured cell, the relaxed fractional coordinates put every atom within 0.07 Å of its measured place."], "notes_on_the_results": {"notes": ["Relaxed AgAlTe₂: space group I-42d, 8 atoms in the primitive cell, 31.80 Å³ per atom, 5.09 g/cm³", "Neighbours: Ag has 4 Te at 2.82 Å [AgTe₄ tetrahedron, angles 107 to 114°]. Al has 4 Te at 2.67 Å [AlTe₄ tetrahedron]. Te has 2 Al at 2.67 Å and 2 Ag at 2.82 Å.", "Formation energy: −0.315 eV per atom, from fcc Ag (space group Fm-3m), fcc Al (space group Fm-3m) and trigonal Te (space group P3_121).", "Magnetism: no moments survive from a start with parallel spins.", "Band gap (rVV10): 0.83 eV, direct, at Γ. Spin–orbit coupling, which is left out, may narrow this gap. In our tests on 257 tellurides, pooled over methods from PBE and r²SCAN to hybrids and G₀W₀, it took 0.2 eV off the gap in the median, and up to 0.6."]}, "run_times": {"this_calculation": ["VASP, rVV10 single point, 3 runs (8 atoms): from 29 s (16 k-points, spin-polarised, light settings) to 66 s (128 k-points) on 16 vCPUs, summing to 2.4 min.", "The learned potential PET-OMat, finite-difference Hessian to precondition DFT's relaxation (8 atoms): 13 s on 4 vCPUs (AMD EPYC).", "VASP, rVV10 relaxation (8 atoms, 36 k-points, 3 steps): 72 s on 16 vCPUs (AMD EPYC).", "VASP, rVV10 single point with band energies (8 atoms, 75 k-points, bands at 64 k-points): 80 s on 16 vCPUs (Intel Xeon).", "Together these used 80 vCPU-minutes."]}}